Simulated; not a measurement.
{"formula": "Y3ZnSn3", "space_group": "C2/m", "property": "plasma frequency and Fermi velocity", "method": {"name": "r²SCAN", "program": "The DFT code and BoltzTraP2 26.3.1", "known_error": "In our tests on 28 metals, its plasma frequencies missed the measured ones by 13% in the median and were mostly too high, most of all in the magnets Fe and FeSn, at 1.7 and 2.6 times the measured."}, "notes": ["BoltzTraP2 interpolated the bands from 3322 irreducible k-points. The sums over the Fermi surface are at 300 K, without spin–orbit coupling. The plasma frequency is Drude's, unscreened. All electrons are taken to have one mean free path λ, which isn't calculated. Correlations that make electrons heavier are left out.", "These are the figures of the magnetic order that is given, and can change much with that order."], "caution": "The crystal's structure or ground state is in some doubt; see the notes after the results.", "values": {"plasma_frequency_eV": 2.36, "rms_fermi_velocity_1e5_m_per_s": 3.46, "resistivity_times_mean_free_path_1e-16_ohm_m2": 32.8, "lowest_plasma_frequency_eV": 1.71, "highest_plasma_frequency_eV": 2.89, "resistivity_times_mean_free_path_along_best_axis_1e-16_ohm_m2": 22.6, "resistivity_times_mean_free_path_along_worst_axis_1e-16_ohm_m2": 55.8, "spin_polarisation_of_current_percent": 11}, "structure": {"cell": {"a": 11.375, "b": 4.427, "c": 14.907, "beta": 108.55}, "sites": [["Y", "4i", 0.0165, 0, 0.3805], ["Y", "4i", 0.1013, 0, 0.9219], ["Y", "4i", 0.2343, 0, 0.2309], ["Zn", "4i", 0.2783, 0, 0.6198], ["Sn", "4i", 0.3522, 0, 0.4545], ["Sn", "4i", 0.3734, 0, 0.9235], ["Sn", "4i", 0.49, 0, 0.77]], "relaxed_in": "r²SCAN", "starting_structure": "a calculated one from the Alexandria database"}, "ground_state": {"method": "r²SCAN", "program": "dft", "energy_above_hull_meV_per_atom": 44, "magnetic_order": "ferromagnetic", "kind_of_order_is_decided_in_this_method": false}, "notes_on_the_results": {"notes": ["The plasma frequency is 2.89 eV at 3° from the normal to the ab plane, 2.34 at 3° from a and 1.71 along b, with a root mean square of 2.36.", "The resistivity times λ is 22.6 × 10⁻¹⁶ Ω m² normal to the ab plane, 34.2 along a and 55.8 along b, with a harmonic mean of 32.8.", "The mean plasma frequency is 1.76 eV for the majority spin and 1.57 eV for the minority spin, which add in squares. In these sums the two spins have 0.24 and 0.21 states per eV and atom, with root-mean-square velocities of 3.51 and 3.39 × 10⁵ m/s. With one relaxation time, the current's spin polarisation is 11%, in favour of the majority spin.", "The remaining notes are on the crystal's structure and ground state.", "The magnetic order is undecided, since the lowest states are too close to rank with confidence. DFT often gives a metal weak moments that the real one lacks, so this one's may not be real."]}, "run_times": {"this_property": ["r²SCAN single point with band energies, 13 runs (14 atoms, 288 k-points, spin-polarised): from 65 s (bands at 82 k-points) to 2.8 min (bands at 830 k-points) on 16 vCPUs (AMD EPYC), summing to 24 min.", "BoltzTraP2, band interpolation and Boltzmann transport, 4 runs (14 atoms, 16 bands): from 5 s (82 irreducible k-points) to 14 s (1,256 irreducible k-points) on 4 vCPUs (AMD EPYC), summing to 30 s.", "BoltzTraP2, band interpolation and Boltzmann transport (14 atoms, 16 bands, 3,322 irreducible k-points): 32 s on 32 vCPUs (AMD EPYC).", "Together these used 6.7 vCPU-hours."]}}